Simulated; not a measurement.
{"conductor": "Ir (fcc)", "boundary": "Σ9 (221)[1-10] symmetric tilt boundary", "disorientation_deg": 38.9, "guest": "C", "series": ["The resistance that guests add to the Σ9 (221)[1-10] symmetric tilt boundary of Ir (fcc)", "The resistance that C adds to conductors' grain boundaries"], "method": "Landauer transmission at zero bias between two semi-infinite perfect crystals, from plane-wave PAW DFT in our DFT code, in r²SCAN, PBEsol, LAK (the meta-GGA of Lebeda, Aschebrock and Kümmel) and PBEsol+SOC (with spin–orbit coupling), all on one structure. The junction's potential comes from a slab of 77 atoms, with about 15 Å or more of each crystal, k-points that span 38 Å or more, a Gaussian smearing of 0.1 eV and no search for lower electronic states. Each crystal's potential comes from a bulk run of its own. The plane waves fade out smoothly around 570 eV in r²SCAN, 390 eV in PBEsol, 570 eV in LAK and 390 eV in PBEsol+SOC. The conductance per area, G, is averaged over the electrons' energies at 300 K, with the atoms at rest, and is summed over 844 inequivalent k-points in r²SCAN, which the program refined. With G₁ and G₂ the perfect crystals' ballistic conductances, the specific resistance is 1/G − (1/G₁ + 1/G₂)/2, a formula that takes the arriving electrons' directions to be randomised. 1 fΩ m² is 10⁻¹⁵ Ω m². Those sizes and methods are of the cell with 4.51 guests per nm². The clean boundary has the same cutoffs, in its own repeat.", "structure_found_by": "The clean boundary is flat, ordered and at 0 K. 1,811 trials on interatomic potentials, ranked by the learned potential PET-MAD, proposed its forms. r²SCAN relaxed the best in a periodic bicrystal, whose boundaries are about 12 Å apart, and this is the lowest that ended soundly, or the simplest that ties with it. It was then set between two perfect crystals at r²SCAN's lattice, which were held at the offset of that bicrystal's grains, and r²SCAN relaxed the 20 Å between them again, in a slab with about 7 Å or more of each. At 1.13 guests per nm², a learned potential proposed the guest's sites, r²SCAN relaxed 6 of them, and the lowest sound one was taken. Each denser cell starts from that site in a smaller repeat, with no new search, so it needn't be the lowest form at its coverage, and whether it would form wasn't calculated. Every cell was relaxed as a bicrystal with guests at one of its two boundaries, whose grains could part and slide, and then between perfect crystals as the clean one was. The guests are an ordered array, and not a random one. The dilute guest had no moment over 0.1 μB, so no cell has spin.", "tests": "On 15 ordered grain boundaries in 11 conductors, 25 Å of each crystal in the slab changed the resistance by at most 0.5%. Relaxing a region about 10 Å thicker around each of those boundaries changed its resistance by at most 2%. As a second code, SIESTA with TBtrans repeated 200 of our smaller ordered boundaries in PBEsol, on the same structures and by the same formula. Of those, 95 had a guest, and 183 were drawn at random. It gave no result on 2 more. Our DFT code's whole resistance differed from SIESTA's by a median 1.3%, and by at most 20%. In seven null tests, in which the guest was the host's own atom in a shaken supercell, the resistance came within 1.5% of the clean boundary's, and our margin for a real change is twice that. Without the refined run, what the guests add in the main method moved by a median 0.2% of the clean boundary's resistance, and by at most 3%, in 51 cells of 19 cases. A null test at copper's coherent twin was then 3.6% off, so without that run the margin is 7% at a boundary that reflects under a tenth.", "lab_check": "We found no usable measurement of what a known amount of an impurity adds to a boundary's resistance. On elemental metals' clean boundaries this method missed its lab check, as in earlier studies, since real polycrystals resisted up to several times as much.", "the_dilute_site": {"about": "In r²SCAN, PBEsol and RPBE, on r²SCAN's structures, scaled to each method's lattice, at a fixed length and at 0 K. A negative energy favours the boundary over the guest's lowest site in the bulk. In 20 tests, twice the area moved such an energy by about 0.04 eV on average (3 to 6% of the mean size), and by 0.2 eV at most. The lab check above isn't of these energies.", "sort": "an added atom", "distance_from_the_boundary's_plane_A": 0.94, "segregation_energy_eV": {"r²SCAN": -1.74, "PBEsol": -1.71, "RPBE": -1.52}}, "by_coverage": [{"guests_per_nm2": 1.13, "guests'_spacing_along_their_rows_and_between_those_A": [9.8, 9.0], "doubts": ["Some of these results are doubtful; see the notes after them."], "results": {"r²SCAN": {"specific_resistance_fOhm_m2": 0.67, "conductance_per_fOhm_m2": 0.847, "perfect_crystal's_ballistic_conductance_per_fOhm_m2": 1.96, "percent_of_channels_reflected": 56.7, "program's_estimate_of_the_k_sum's_error_in_the_conductance_percent": 0.8}, "PBEsol": {"specific_resistance_fOhm_m2": 0.648, "conductance_per_fOhm_m2": 0.8664, "perfect_crystal's_ballistic_conductance_per_fOhm_m2": 1.98, "percent_of_channels_reflected": 56.1, "program's_estimate_of_the_k_sum's_error_in_the_conductance_percent": 0.9}, "LAK": {"specific_resistance_fOhm_m2": 0.711, "conductance_per_fOhm_m2": 0.8133, "perfect_crystal's_ballistic_conductance_per_fOhm_m2": 1.93, "percent_of_channels_reflected": 57.8, "program's_estimate_of_the_k_sum's_error_in_the_conductance_percent": 0.8}, "PBEsol+SOC": {"specific_resistance_fOhm_m2": 0.703, "conductance_per_fOhm_m2": 0.8087, "perfect_crystal's_ballistic_conductance_per_fOhm_m2": 1.87, "percent_of_channels_reflected": 56.8, "program's_estimate_of_the_k_sum's_error_in_the_conductance_percent": 0.9}}, "clean_boundary's_specific_resistance_fOhm_m2": {"r²SCAN": 0.634, "PBEsol": 0.61, "LAK": 0.674, "PBEsol+SOC": 0.672}, "added_resistance_fOhm_m2": {"r²SCAN": 0.035, "PBEsol": 0.038, "LAK": 0.036, "PBEsol+SOC": 0.031}, "added_as_percent_of_the_clean": {"r²SCAN": 6, "PBEsol": 6, "LAK": 5, "PBEsol+SOC": 5}, "agreement": "All 4 methods with a value have it raise the resistance, by 5% to 6%.", "in_r²SCAN": {"guest's_neighbours_within_1.25_times_its_shortest_bonds_A": {"Ir": [2.02, 2.03, 2.06, 2.07, 2.07]}, "widening_over_the_clean_boundary_A": 0.04, "grains'_slide_from_the_start_A": 0.02, "largest_change_in_a_distance_under_3.5_A_from_the_start_A": 0.02, "guest's_Bader_charge_e": -0.55}, "notes_on_the_results": {"doubts": ["In r²SCAN and PBEsol and LAK and PBEsol+SOC this cell or the clean one lacks the second, refined self-consistent run, so their difference is less sure."]}}, {"guests_per_nm2": 2.25, "guests'_spacing_along_their_rows_and_between_those_A": [5.4, 8.2], "doubts": ["Some of these results are doubtful; see the notes after them."], "results": {"r²SCAN": {"specific_resistance_fOhm_m2": 0.704, "conductance_per_fOhm_m2": 0.8239, "perfect_crystal's_ballistic_conductance_per_fOhm_m2": 1.96, "percent_of_channels_reflected": 58.0, "program's_estimate_of_the_k_sum's_error_in_the_conductance_percent": 0.8}, "PBEsol": {"specific_resistance_fOhm_m2": 0.681, "conductance_per_fOhm_m2": 0.8425, "perfect_crystal's_ballistic_conductance_per_fOhm_m2": 1.98, "percent_of_channels_reflected": 57.4, "program's_estimate_of_the_k_sum's_error_in_the_conductance_percent": 0.8}, "LAK": {"specific_resistance_fOhm_m2": 0.748, "conductance_per_fOhm_m2": 0.7893, "perfect_crystal's_ballistic_conductance_per_fOhm_m2": 1.93, "percent_of_channels_reflected": 59.0, "program's_estimate_of_the_k_sum's_error_in_the_conductance_percent": 0.9}, "PBEsol+SOC": {"specific_resistance_fOhm_m2": 0.73, "conductance_per_fOhm_m2": 0.7911, "perfect_crystal's_ballistic_conductance_per_fOhm_m2": 1.87, "percent_of_channels_reflected": 57.7, "program's_estimate_of_the_k_sum's_error_in_the_conductance_percent": 0.9}}, "clean_boundary's_specific_resistance_fOhm_m2": {"r²SCAN": 0.634, "PBEsol": 0.61, "LAK": 0.674, "PBEsol+SOC": 0.672}, "added_resistance_fOhm_m2": {"r²SCAN": 0.069, "PBEsol": 0.071, "LAK": 0.074, "PBEsol+SOC": 0.058}, "added_as_percent_of_the_clean": {"r²SCAN": 11, "PBEsol": 12, "LAK": 11, "PBEsol+SOC": 9}, "agreement": "All 4 methods with a value have it raise the resistance, by 9% to 12%.", "in_r²SCAN": {"guest's_neighbours_within_1.25_times_its_shortest_bonds_A": {"Ir": [2.01, 2.04, 2.05, 2.07, 2.07]}, "widening_over_the_clean_boundary_A": 0.08, "grains'_slide_from_the_start_A": 0.06, "largest_change_in_a_distance_under_3.5_A_from_the_start_A": 0.18, "guest's_Bader_charge_e": -0.55}, "notes_on_the_results": {"doubts": ["In r²SCAN and PBEsol and LAK and PBEsol+SOC this cell or the clean one lacks the second, refined self-consistent run, so their difference is less sure."]}}, {"guests_per_nm2": 4.51, "guests'_spacing_along_their_rows_and_between_those_A": [2.7, 8.2], "doubts": ["Some of these results are doubtful; see the notes after them."], "results": {"r²SCAN": {"specific_resistance_fOhm_m2": 0.751, "conductance_per_fOhm_m2": 0.7923, "perfect_crystal's_ballistic_conductance_per_fOhm_m2": 1.95, "percent_of_channels_reflected": 59.5, "program's_estimate_of_the_k_sum's_error_in_the_conductance_percent": 0.8}, "PBEsol": {"specific_resistance_fOhm_m2": 0.729, "conductance_per_fOhm_m2": 0.8096, "perfect_crystal's_ballistic_conductance_per_fOhm_m2": 1.97, "percent_of_channels_reflected": 59.0, "program's_estimate_of_the_k_sum's_error_in_the_conductance_percent": 0.8}, "LAK": {"specific_resistance_fOhm_m2": 0.792, "conductance_per_fOhm_m2": 0.7624, "perfect_crystal's_ballistic_conductance_per_fOhm_m2": 1.92, "percent_of_channels_reflected": 60.4, "program's_estimate_of_the_k_sum's_error_in_the_conductance_percent": 0.8}, "PBEsol+SOC": {"specific_resistance_fOhm_m2": 0.778, "conductance_per_fOhm_m2": 0.7625, "perfect_crystal's_ballistic_conductance_per_fOhm_m2": 1.87, "percent_of_channels_reflected": 59.3, "program's_estimate_of_the_k_sum's_error_in_the_conductance_percent": 0.9}}, "clean_boundary's_specific_resistance_fOhm_m2": {"r²SCAN": 0.634, "PBEsol": 0.61, "LAK": 0.674, "PBEsol+SOC": 0.672}, "added_resistance_fOhm_m2": {"r²SCAN": 0.116, "PBEsol": 0.118, "LAK": 0.117, "PBEsol+SOC": 0.106}, "added_as_percent_of_the_clean": {"r²SCAN": 18, "PBEsol": 19, "LAK": 17, "PBEsol+SOC": 16}, "agreement": "All 4 methods with a value have it raise the resistance, by 16% to 19%.", "in_r²SCAN": {"guest's_neighbours_within_1.25_times_its_shortest_bonds_A": {"Ir": [2.04, 2.04, 2.06, 2.07, 2.07]}, "widening_over_the_clean_boundary_A": 0.17, "grains'_slide_from_the_start_A": 0.14, "largest_change_in_a_distance_under_3.5_A_from_the_start_A": 0.29, "guest's_Bader_charge_e": -0.53}, "notes_on_the_results": {"doubts": ["In r²SCAN and PBEsol and LAK and PBEsol+SOC this cell or the clean one lacks the second, refined self-consistent run, so their difference is less sure."]}}], "the_boundary": {"about": "In r²SCAN, for the clean boundary in the periodic bicrystal. A bond joins atoms within 3.28 Å. An atom is disturbed if its neighbours lie, as a root mean square, over a tenth of the shortest bond from their places in either grain.", "lattice_constants_A": [3.845, 3.845, 3.845], "energy_J_m2": 1.286, "excess_volume_A3_per_A2": 0.3, "repeat's_area_A2": 22.2, "the_boundary's_plane_is": "a glide plane", "disturbed_atoms_per_nm2": 36.1, "net_bonds_missing_per_nm2": 27.1, "shortest_distances_A": {"bicrystal": {"Ir–Ir": 2.56}, "bulk": {"Ir–Ir": 2.72}}}, "structure_at_4.51_guests_per_nm2": {"guest's_place_among_the_atoms_between_counted_from_0": 14, "repeat_in_the_plane_A": [[2.7188, 0.0, 0.0], [0.0, 8.1564, 0.0]], "lower_crystal": {"fills_the_heights_below_A": 2.708, "vectors_A": [[-2.7188, 0.0, 0.0], [0.0, -8.1564, 0.0], [1.3594, 2.2657, 0.6408]], "atoms_A": [["Ir", 0.679, 2.031, 6.233]]}, "atoms_between_A": [["Ir", 2.039, 7.014, 3.029], ["Ir", 0.679, 1.127, 3.661], ["Ir", 2.039, 3.383, 4.311], ["Ir", 0.679, 5.654, 4.951], ["Ir", 2.039, 7.932, 5.585], ["Ir", 0.679, 2.028, 6.254], ["Ir", 2.039, 4.307, 6.867], ["Ir", 0.679, 6.574, 7.494], ["Ir", 2.039, 0.672, 8.162], ["Ir", 0.679, 2.941, 8.772], ["Ir", 2.039, 5.215, 9.403], ["Ir", 0.679, 7.466, 10.175], ["Ir", 2.039, 1.63, 10.821], ["Ir", 0.679, 3.873, 11.277], ["C", 2.039, 7.929, 11.67], ["Ir", 2.039, 5.923, 12.141], ["Ir", 0.679, 2.182, 13.176], ["Ir", 2.039, 8.079, 13.703], ["Ir", 0.679, 5.771, 14.424], ["Ir", 2.039, 3.52, 15.033], ["Ir", 0.679, 1.259, 15.679], ["Ir", 2.039, 7.156, 16.332], ["Ir", 0.679, 4.893, 16.951], ["Ir", 2.039, 2.618, 17.596], ["Ir", 0.679, 0.345, 18.252], ["Ir", 2.039, 6.245, 18.89], ["Ir", 0.679, 3.979, 19.528], ["Ir", 2.039, 1.72, 20.152], ["Ir", 0.679, 7.606, 20.812], ["Ir", 2.039, 5.339, 21.444], ["Ir", 0.679, 3.066, 22.093]], "upper_crystal": {"fills_the_heights_above_A": 22.409, "vectors_A": [[2.7188, 0.0, 0.0], [0.0, 8.1564, 0.0], [-1.3594, -2.2657, 0.6408]], "atoms_A": [["Ir", 2.039, 6.244, 18.884]]}}, "run_times": ["r²SCAN relaxation between two leads, in our DFT code (52 atoms): 10 s on one H200.", "r²SCAN relaxation of a bicrystal and its third vector, in our DFT code, 4 runs (76 to 153 atoms): 44 to 511 s each on 32 vCPUs (AMD EPYC, AMD EPYC 9755, Intel Xeon).", "r²SCAN relaxation between two leads, in our DFT code, 3 runs (53 to 209 atoms): 382 to 538 s each on 32 vCPUs (AMD EPYC, Intel Xeon).", "r²SCAN transmission in our DFT code, 2 runs (76 to 305 atoms): 50 to 364 s each on one H100.", "PBEsol transmission in our DFT code (305 atoms): 369 s on one H100.", "LAK transmission in our DFT code, 2 runs (76 to 305 atoms): 53 to 356 s each on one H100.", "PBEsol+SOC transmission in our DFT code, 4 runs (76 to 305 atoms): 109 to 1,920 s each on one H100.", "PBEsol transmission in our DFT code, 3 runs (76 to 153 atoms): 417 to 3,781 s each on 32 vCPUs (AMD EPYC, Intel Xeon).", "r²SCAN transmission in our DFT code, 2 runs (77 to 153 atoms): 3,600 to 4,801 s each on 32 vCPUs (Intel Xeon).", "LAK transmission in our DFT code, 2 runs (77 to 153 atoms): 911 to 7,931 s each on 32 vCPUs (AMD EPYC, Intel Xeon).", "r²SCAN relaxation of a bicrystal and its third vector, in our DFT code, 2 runs (38 to 39 atoms): 33 to 173 s each on 16 vCPUs (Intel Xeon, Intel Xeon 6975P-C)."]}